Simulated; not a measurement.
{"property": "adsorption energy", "adsorbate": "Si2H6", "adsorbate_name": "disilane", "adsorbate_formula": "H6Si2", "surface": "a free sheet of graphene", "series": ["Adsorption of Si2H6 on layered materials, changing the material"], "definition": "The energy of the slab with one adsorbate, less those of the relaxed clean slab and the free adsorbate, so that a negative one means binding. It has no zero-point, thermal or spin–orbit term.", "method": "Plane-wave PAW DFT, with a dipole correction and Gaussian smearing of 0.2 eV, extrapolated to none. r²SCAN+rVV10 relaxed the slabs at a cutoff of 570 eV with a shifted 3×3 mesh. rev-vdW-DF2 and RPBE-D3 are self-consistent single points on those structures, at 510 eV. D3 is the dftd3 library's, with zero damping for RPBE. The free adsorbate is in a box, at Γ with 0.01 eV of smearing. The DFT code's cutoffs are the middle of a smooth edge, and its single points have its search for lower electronic states. The slab's runs have no spin.", "slab": "The sheet has the bulk crystal's lattice, and one atom is held so that it can't drift. Its cell has 50 C, and one adsorbate on one side, which is 0.77 per nm².", "search": "The learned potential PET-MAD with D3 and another learned potential proposed poses from 240 starts and 48 further moves. DFT took a few steps in 5 trials, and went on to relax 3. The search was for the whole molecule, and didn't look for its reactions, whose products may lie much lower. Starts were put in contact, so a barrier may lie between the gas and a structure here.", "known_errors": "Against 9 measured energies of hydrocarbons, N₂ and CO on graphite or graphene, r²SCAN+rVV10 passed our check. It missed them by 0.01 eV on average (3% of their mean), and changes between like cases by 0.02 eV (7%). The other methods' errors in the energies were 6% in rev-vdW-DF2 and 6% in RPBE-D3. None of those adsorbates had Si, so this case counts as unchecked. In 76 adsorptions of molecules on silicon and, less often, its oxide and nitride, mostly weak ones, the mean differences from our values corrected to CCSD(T) were 8% (0.05 eV) for r²SCAN+rVV10, 10% for rev-vdW-DF2, 12% for ωB97M-V, 15% for RPBE-D3 and 17% for HSE06-D3. In 70 random cases, two searches that were at least as thorough as this one differed by over 0.05 eV in five (by up to 1.2 eV, or about 50%), and in a sixth only one of them found a minimum with the molecule whole. So a lower structure is missed in a few per cent or more. In 25 cases, 1.3 to 2 times the area moved the energy by 0.02 eV on average (1%), and 0.19 at most. In 27 cases on nine crystalline faces, a slab half as thick again moved it by 0.01 eV on average (1%) and 0.08 at most, but on rutile TiO₂(110) the thickness moved it by up to 0.3 eV (12%).", "adsorption_energy_eV": {"r²SCAN+rVV10": -0.28, "rev-vdW-DF2": -0.29, "RPBE-D3": -0.27}, "agreement": "The 3 functionals agree on the sign. They span 0.02 eV, or 7% of r²SCAN+rVV10's value.", "in_r²SCAN+rVV10": {"geometry": {"about": "A bond here is a distance within 0.4 Å of the sum of two covalent radii, or 0.3 Å with H.", "binding": "No atom of it is within bonding distance of the surface, and it has no ordinary hydrogen bond.", "pair_that_comes_nearest_to_a_bond_ang": {"adsorbate Si to surface C": 3.59}, "height_of_its_lowest_Si_over_the_outermost_C_ang": 3.55, "its_most_changed_bonds_free_and_adsorbed_ang": {"Si–Si": [[2.335, 2.353]], "Si–H": [[1.485, 1.486], [1.485, 1.486], [1.485, 1.486], [1.485, 1.486]]}, "largest_move_in_the_slab_but_for_H_ang": {"C": 0.03}, "shortest_distance_to_its_periodic_images_ang": 8.1}, "parts_of_the_energy_eV": {"straining_the_slab": 0.0, "straining_the_adsorbate": 0.05, "joining_the_two_in_those_shapes": -0.33}, "rVV10's_term_within_the_whole_eV": -0.21, "bader_charges_e": {"warning": "Some basins in these runs were ill defined or lay off the nuclei, so these charges are less sure than usual.", "net_on_the_adsorbate's_atoms": 0.0}, "dipole_of_the_free_adsorbate_debye": 0.0, "work_function_clean_and_covered_eV": [4.27, 4.33], "structure": {"about": "In Å, from the slab's nearest atom, with z along the outward normal.", "cell_ang": [[12.274, 0.0, 0.0], [-6.137, 10.629, 0.0], [0.0, 0.0, 21.0]], "adsorbate": ["Si -1.02 -0.83 3.58", "H -1.44 -0.57 4.98", "H -0.89 0.48 2.89", "H -2.10 -1.61 2.91", "Si 1.01 -2.01 3.58", "H 1.43 -2.26 4.98", "H 2.09 -1.23 2.91", "H 0.88 -3.32 2.90"], "nearest_atoms_of_the_slab": ["C 0.00 0.00 0.00", "C 0.00 -2.83 -0.01", "C 1.23 -0.71 0.00", "C -1.23 -2.13 -0.01", "C -1.23 -0.71 0.00", "C 0.00 1.42 0.02", "C 1.23 -2.13 -0.01", "C 2.46 0.00 0.02", "C 0.00 -4.25 0.00", "C -2.45 -2.83 0.01", "C -2.45 0.00 0.02", "C -1.23 2.12 0.03", "C 2.46 -2.83 0.01", "C -3.68 -2.13 0.03", "C 1.23 -4.96 0.02", "C 3.68 -0.71 0.03", "C -2.45 1.42 0.03", "C 2.46 -4.25 0.02", "C -3.68 -0.71 0.03", "C 3.68 -2.13 0.03"]}}, "orbital_levels_from_the_vacuum_eV": {"about": "An empty level within 1.2 eV of the vacuum is left out.", "r²SCAN+rVV10": {"free_adsorbate": {"highest_filled": -7.5}}}, "runs_below": "They are those on the slab with its adsorbate, and any that ran out of memory. The references' had like inputs, and are left out with their warnings. The first steps were stopped after six on purpose, which the DFT code can call a failure.", "run_times": ["relaxations with a learned potential, and not DFT (58 atoms): 20 s on one shared H100.", "search for poses with the learned potential PET-MAD-S 1.6.0 and D3 (58 atoms): 785 s on 16 vCPUs (AMD EPYC).", "r²SCAN+rVV10 first steps from several poses in the DFT code, 2 runs (58 atoms): 129 to 364 s each on 8 vCPUs (AMD EPYC).", "r²SCAN+rVV10 relaxation, 3 runs (58 atoms): 47 to 129 s each on 8 vCPUs (AMD EPYC, Intel Xeon).", "r²SCAN+rVV10 single point, 3 runs (58 atoms): 42 to 231 s each on 8 vCPUs (AMD EPYC, Intel Xeon).", "rev-vdW-DF2 and RPBE single points (58 atoms): 51 s on 8 vCPUs (Intel Xeon)."]}